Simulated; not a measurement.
{"formula": "Ba6Sn2NF", "space_group": "Fm-3m", "property": "band gap", "method": {"name": "HSE06, without phonons or spin–orbit coupling, but for the values that name the coupling", "program": "dft", "known_error": "In our tests HSE06 closed several narrow gaps, of up to 0.3 eV, and an optical one of 0.75 eV. A zero can also be false where the real crystal has a lower symmetry."}, "notes": ["The calculation keeps the crystal's symmetry, so it could miss a gap that needs orbitals or charges to order, or atoms to pair."], "caution": "The crystal's structure or ground state is in some doubt; see the notes after the results.", "values": {"band_gap_eV": 0.0, "band_gap_with_spin_orbit_eV": 0.0}, "structure": {"cell": {"a": 10.99}, "sites": [["Ba", "24e", 0.2427, 0, 0], ["Sn", "8c", 0.25, 0.25, 0.25], ["N", "4a", 0, 0, 0], ["F", "4b", 0.5, 0.5, 0.5]], "relaxed_in": "r²SCAN+rVV10", "starting_structure": "a calculated one from the Alexandria database"}, "ground_state": {"method": "r²SCAN+rVV10", "program": "dft", "energy_above_hull_meV_per_atom": 0, "band_gap_eV": 0.0, "band_gap_with_spin_orbit_eV": 0.0, "magnetic_order": "none"}, "notes_on_the_results": {"notes": ["The valence and conduction bands overlap, by at least 0.18 eV.", "When HSE06 is made self-consistent with spin–orbit coupling, any gap is still under 0.05 eV.", "The remaining notes are on the crystal's structure and ground state.", "The ground state's bands, in r²SCAN+rVV10, touch or overlap only slightly, and that functional can close a real gap."]}, "run_times": {"this_property": ["HSE06 single point with band energies (10 atoms, 4×4×4 k-mesh, bands at 1 k-point): 49 s on 16 vCPUs (Intel Xeon).", "HSE06+SOC single point with band energies (10 atoms, 4×4×4 k-mesh, bands at 3 k-points): 3.3 min on 32 vCPUs (AMD EPYC).", "Together these used 2.0 vCPU-hours."]}}